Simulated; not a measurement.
{"formula": "Sr6TiO8", "space_group": "Fm-3m", "property": "lattice thermal conductivity", "of": {"temperature_K": 600}, "method": {"name": "the phonons' Boltzmann equation with three-phonon, four-phonon and isotope scattering, and wave-like tunnelling between branches, on forces from r²SCAN", "program": "The DFT code, phono3py 4.13 and FourPhonon 1.3, with our own scripts for the force constants", "known_error": "In our tests near 300 K, some in PBEsol, crystals that were too anharmonic for this method or had imaginary modes came out at 0.3 to 4 times the measured value."}, "notes": ["The crystal is taken as perfectly ordered, and any mixing of its elements on one kind of site, as in a solid solution, would usually lower the conductivity, and greatly if their masses differ widely.", "Wavevectors q are in the reciprocal axes of the conventional cell.", "The remaining notes are on the crystal's structure and ground state.", "In a wide-gap oxide of Ti, V, Nb, Ta, Mo or W, the gap in r²SCAN is typically 0 to 15% below the measured edge of absorption, by our tests."], "caution": "Some of these results are doubtful; see the notes after them.", "structure": {"cell": {"a": 10.024}, "sites": [["Sr", "24d", 0, 0.25, 0.25], ["Ti", "4a", 0, 0, 0], ["O", "8c", 0.25, 0.25, 0.25], ["O", "24e", 0.203, 0, 0]], "relaxed_in": "r²SCAN", "starting_structure": "a guess, made by putting other elements into a structure that a learned potential had relaxed, and scaling its cell"}, "values": {"conductivity_W_per_m_K": null}, "ground_state": {"method": "r²SCAN", "program": "dft", "energy_above_hull_meV_per_atom": 74, "magnetic_order": "none"}, "notes_on_the_results": {"notes": ["The conductivity isn't settled, since at 600 K the calculated widths of its phonons are on average 8.4% of their frequencies, and we trust this perturbation theory only up to 8%. The fitted force constants give no imaginary phonon.", "The solution itself came to 2.08 W/(m K), as a mean over directions. That and the figures below may be far off, and count as no values. In our tests, crystals that were too anharmonic mostly came out at 0.4 to 0.9 times their measured conductivities, but CuI at 4 times. The force constants were fitted to the forces in 42 randomly displaced supercells, with Born charges found by perturbation theory with r²SCAN.", "The heat capacity is 2.37 MJ/(m³ K). In displacements as large as classical thermal motion's, the cubic forces are 21% of the harmonic ones. The strongest bonds set that figure, which says little of a loosely held atom. Over all the modes, most of which carry little heat, the phonons' widths are on average 8.4% of their frequencies. Four-phonon collisions make 14% of the scattering of those that carry the heat.", "Half of the heat is carried by phonons below 55 cm⁻¹, and nine tenths below 184, in a spectrum that reaches 549. Half is carried by free paths of over 17 nm, in modes that hold 0.54% of the heat capacity. Half is carried by phonons that are faster than 3.1 km/s, and half by those that live longer than 4.6 ps. These medians follow whichever modes still carry the heat, so more scattering can raise them.", "By frequency, in steps of 50 cm⁻¹ from zero, the shares of the heat are 45, 33, 7, 5, 3, 1 and 1%, with 4% above 350. By branch, counted from the lowest at each wavevector, the first 6 carry 28, 23, 20, 4, 2 and 5%, and the other 39 together 19%.", "These are the 8 modes with the largest shares of the heat on this mesh of 729 wavevectors, each with its number of equivalent wavevectors, its frequency, speed and lifetime, and their joint share: branch 3 at q = (1/9, 1/9, 1/9), ×8, 39 cm⁻¹, 6.0 km/s, 11 ps, 8.5%; branch 1 at q = (2/9, 0, 0), ×6, 25 cm⁻¹, 3.3 km/s, 37 ps, 6.1%; branch 2 at q = (2/9, 0, 0), ×6, 25 cm⁻¹, 3.3 km/s, 37 ps, 6.1%; branch 1 at q = (2/9, 2/9, 0), ×12, 36 cm⁻¹, 3.4 km/s, 18 ps, 4.9%; branch 2 at q = (1/9, 1/9, 1/9), ×8, 23 cm⁻¹, 3.5 km/s, 15 ps, 4.0%; branch 1 at q = (1/9, 1/9, 1/9), ×8, 23 cm⁻¹, 3.5 km/s, 15 ps, 4.0%; branch 1 at q = (4/9, 2/9, 0), ×24, 55 cm⁻¹, 2.9 km/s, 9.4 ps, 3.2%; branch 3 at q = (2/9, 0, 0), ×6, 46 cm⁻¹, 6.1 km/s, 5.1 ps, 2.8%. The modes nearest Γ also stand for the longer waves that the mesh misses, so their shares, and those of the lowest frequencies, depend on the mesh.", "It would be 13% higher without four-phonon scattering, the same with one isotope of each element, and the same by relaxation times, which treat every collision as resisting the flow. Tunnelling between modes gives 25% of it, or 0.52 W/(m K), which is left out of the shares of the heat above. Our own correction for the longest sound waves, which phono3py's mesh samples poorly, gives 11% of the conductivity. In grains of 100 nm, whose walls scatter every phonon, it is 1.71 W/(m K), or 82% as much. Of the heat in those grains, tunnelling aside, half is carried below 69 cm⁻¹ and nine tenths below 226, and the lowest three branches carry 63%. Tunnelling isn't calculated again for the mean values without four-phonon scattering, with one isotope of each element and in grains, but is held at 0.52 W/(m K).", "By the fitted force constants, the lowest optical mode at Γ is 73 cm⁻¹, with 99% of its kinetic energy on Sr; and the lowest mode of the waves that double the cell, at L, is 73 cm⁻¹, moving the atoms mostly across the wavevector, with 88% of its kinetic energy on Sr.", "At 600 K its phonons are strongly damped. Heat then also shifts their frequencies, which is left out, and can change the value by a third or more.", "A separate calculation of its harmonic spectrum, by frozen waves, found no imaginary mode at its own wavevectors."]}, "run_times": {"this_property": ["Drawing of randomly displaced supercells: 1 s on 4 vCPUs (Intel Xeon).", "r²SCAN single point, 34 runs: from 18 s (45 atoms, 4 k-points) to 33 s (60 atoms, 4 k-points) on 4 vCPUs (AMD EPYC), summing to 13 min.", "r²SCAN single point, 12 runs: from 8 s (45 atoms, 9 k-points) to 22 s (75 atoms, 4 k-points) on 16 vCPUs, summing to 3.0 min.", "r²SCAN DFPT permittivity and Born charges with their ground state (15 atoms, 4×4×4 k-mesh, further k-points of its own for the field's response): 9 s on 16 vCPUs (AMD EPYC).", "phono3py and FourPhonon, phonon Boltzmann transport with three-phonon scattering and randomly sampled four-phonon processes, after a fit of force constants to given forces (15 atoms, 729 three-phonon q-points): 1.9 min on 16 vCPUs (AMD EPYC).", "Together these used 2.2 vCPU-hours."]}}